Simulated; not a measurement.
{"formula": "LaMg2NbN4", "space_group": "Pmn2_1", "property": "point defect", "of": {"defect": "Zr on La's site"}, "method": {"name": "r²SCAN supercell at one k-point, searched from several starting structures in PBEsol, relaxed in VASP, given its energies by single points in our DFT code, corrected for its size, and set against HSE06's band edges", "program": "VASP 6.6.1 for the supercells' structures, with our DFT code for their energies, our DFT code for the band edges and the permittivity, and pydefect 0.10.1 for the correction", "known_error": "Twenty donors' levels were 0.15 eV from measured ones on average, but the seven deeper than 0.1 eV were 0.4 off and the worst 1.4; formation energies were 0.5 eV off for Schottky and Frenkel pairs, nearly all in halides, and a like calculation of neutral oxygen vacancies was 0.8 eV off. All those tests but the oxygen vacancies' had VASP's energies for the supercells, and not our DFT code's. The cells weren't relaxed again in our DFT code, which would usually change the energies only slightly. A capture's relaxation and emission peak are more sensitive to that."}, "notes": ["Charges from +1 to −1 were calculated, in a supercell of 64 atoms whose images lie 10.9 Å apart. There, at one mean-value k-point, away from Γ, VASP relaxed eleven defect structures with PBEsol, and then, with r²SCAN, the best at each charge that the defect held. A relaxation stops, often at its first step in the second functional, once it is predicted to gain under 4 meV more in the first or 8 meV in the second, and that gain is counted. One that runs out of steps may have up to 50 meV left. The size correction (after Kumagai and Oba) uses a static permittivity of 11.6 to 15.5 by axis.", "The remaining notes are on the crystal's structure and ground state.", "The gap in r²SCAN is typically 20 to 30% too narrow, by our tests."], "caution": "Some of these results are doubtful; see the notes after them.", "values": {"host_band_gap_eV": 3.5, "stable_charges": [1, 0], "further_charges_may_be_stable": true, "transition_levels": [{"charges": "+1/0", "above_valence_band_eV": 3.0, "below_conduction_band_eV": 0.5, "kind": "electron localised at the defect"}], "formation_energy_with_fermi_level_at_valence_band_top_eV": {"+1": -1.15, "0": 1.85}, "formation_energy_with_fermi_level_in_mid_gap_eV": 0.6, "growth_for_these_energies": {"favours_the_defect": "most", "chemical_potentials_from_elements_at_0_K_eV": {"Zr": -2.33, "La": -1.16}, "in_equilibrium_with": ["the phases into which the crystal would decompose, in its place", "solid LaN from our own calculations", "solid Mg₂NbN₃ from the Materials Project", "solid MgNb₂N₃ from our own calculations", "solid MgZrN₂ from the Materials Project"]}, "unpaired_electrons": {"+1": 0, "0": 1}, "capture_of_a_carrier": {"charge_before": 0, "captures": "hole", "zero_phonon_line_eV": 3.0, "relaxation_energy_eV": 0.74, "mean_phonon_energy_meV": 57, "huang_rhys_factor": 13.0, "classical_barrier_to_nonradiative_capture_eV": 1.71, "emission_peak_if_radiative_eV": 2.26, "emission_width_at_300_K_eV": 0.54}}, "structure": {"cell": {"a": 7.4, "b": 5.938, "c": 5.465}, "sites": [["La", "2a", 0, 0.1776, 0], ["Mg", "4b", 0.2493, 0.3316, 0.4846], ["Nb", "2a", 0, 0.8056, 0.4797], ["N", "2a", 0, 0.1352, 0.5322], ["N", "2a", 0, 0.786, 0.1245], ["N", "4b", 0.2162, 0.6608, 0.6055]], "relaxed_in": "r²SCAN", "starting_structure": "a calculated one from the Alexandria database"}, "ground_state": {"method": "r²SCAN", "program": "our DFT code", "energy_above_hull_meV_per_atom": 10, "magnetic_order": "none"}, "notes_on_the_results": {"notes": ["Aligned by the mean electrostatic potential, HSE06's valence-band top lies 0.52 eV below r²SCAN's, and its conduction-band bottom 0.13 eV above r²SCAN's, whose gap is 2.85 eV with the supercell's settings. Unless it is said below, a deep level stays put while those edges move, so its depth changes by that edge's shift.", "The formation energies and levels are from single points in our DFT code with r²SCAN, at the same k-point, on the structures that VASP relaxed: the perfect cell's and the defect's at charges of +1, 0 and −1, and also as the trapped electron distorts it. The elements' energies are our DFT code's too, as the chemical potentials are. The structures, the spins, the orbitals that decide which states count and the relaxation that follows a capture are VASP's. So are r²SCAN's own gap and band edges above.", "At the level (+1/0) the electron is localised on a single Nb (one with 4 N neighbours). Its energy is taken from the orbital that it fills, in the distorted cell with that orbital empty, since r²SCAN would spread it out, and moves with the conduction-band bottom from r²SCAN to HSE06. It isn't known whether the defect can turn negative, since no starting structure put a second electron into the first one's distortion.", "At a charge of +1, it has 4 N at 2.11 to 2.15 Å, where La had 4 N at 2.38 to 2.57 Å. At a charge of 0 the defect has the localised electron. 44% of its orbital is on one Nb, with 16% on one Zr and 12% on one La nearby. The Nb's 4 bonds to N, of 1.95 to 2.02 Å, lengthen by between 0.00 and 0.11 Å.", "These energies put the crystal 10 meV per atom above its competing phases of other formulas, which is within the functional's error, so it is taken as level with them, which narrows the chemical potentials' range or fixes them.", "At a charge of 0 the defect can capture a hole from the valence-band top, which frees 3.00 eV. The atoms then move, by 3.8 amu^½ Å in mass-weighted distance, and give 0.74 eV to phonons, so the emission peaks at 2.26 eV. Of that relaxation, 0.20 eV is the correction for the cell's size, mostly for the ions' polarisation beyond it. The motion and its forces are only those within the cell. By the forces that set off that motion, the phonons' mean energy is 57 meV, and so the Huang–Rhys factor is 13. That makes the band 0.49 eV wide at half its height in the cold, and 0.54 eV at 300 K. The two states' parabolas cross 1.7 eV up, which is the classical barrier to capture without light. Any error in HSE06's gap passes into these energies. Stiff modes rule the phonons' mean energy, so the Huang–Rhys factor is a lower bound. This isn't the light of a transition within Zr's own d or f shells, which wasn't calculated. In our tests in GaN, this method's emission peaks were 0.15 to 0.9 eV too low.", "Where Zr has a partly filled d or f shell, its levels are less sure, since r²SCAN misplaces such a shell. Much of the conduction-band bottom lies on La, whose 4f levels r²SCAN misplaces, so the defect's levels are less sure than usual.", "N₂ is taken as no richer than at 1000 K and 1 bar, and all else is at 0 K. With the Fermi level less than 1.15 eV above the valence-band top its energy is below zero, so it would form until it had pushed the Fermi level back.", "Only the nearest neighbours are listed, so longer bonds may be left out. HSE06 often makes so wide a gap too narrow, by a few tenths of an eV or, in the widest, by over 2 eV, so levels may lie further from one edge or both than is given, and one just inside the true gap may be missed. The edges' error also passes into the formation energies of charged states, and of those with a shallow or localised carrier."]}, "run_times": {"this_property": ["Our DFT code, r²SCAN single point (16 atoms, 36 k-points): 10 s on 4 vCPUs (AMD EPYC).", "Our DFT code, HSE06 single point with band energies (16 atoms, 54 k-points, bands at 2 k-points): 1.7 min on 16 vCPUs (Intel Xeon).", "Our DFT code, r²SCAN single point with band energies (16 atoms, 72 k-points, bands at 4 k-points): 28 s on 4 vCPUs (Intel Xeon).", "Our DFT code, r²SCAN DFPT Γ-point phonons, permittivity and Born charges with their ground state (16 atoms, 36 k-points, further k-points of its own for the field's response): 41 s on 16 vCPUs (Intel Xeon).", "pydefect, finite-size charge corrections, 19 runs: 2 to 4 s each on 4 vCPUs, summing to 51 s.", "Our DFT code, r²SCAN single point, 5 runs (64 atoms, 1 k-point): from 12 s (charged cell) to 75 s (spin-polarised) on 4 vCPUs (Intel Xeon), summing to 3.0 min.", "Our DFT code, r²SCAN single point with band energies (16 atoms, 72 k-points, bands at 14 k-points): 14 s on 4 vCPUs (Intel Xeon).", "Its runs, timed or not, include those on the perfect crystal, and any on an element, but not those behind its hull of competing phases."]}}